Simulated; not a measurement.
{"formula": "La4AuAl", "space_group": "P2_1/m", "property": "orbital make-up of the electronic states", "method": {"name": "r²SCAN, with Löwdin's projections of the states", "program": "our DFT code", "known_error": "In our tests on 61 crystals, our DFT code and VASP agreed within 0.05 eV on a centre and 1 point on a share nine times in ten, but another choice of orbitals often changes a share by 10 to 60% of itself, and typically moves a centre by 0.1 eV, or by 0.3 for an early metal's d and 0.7 for a metal's p."}, "notes": ["Our DFT code projects the states on free atoms' orbitals, made orthogonal by Löwdin's method, and our own script averages over energy, so counts and shares are approximate.", "A shell's centre is the mean energy of the middle 80% of its filled states, over all its element's atoms, and its marks are the means around their 10% and 90% points. Its count includes its share of the bonds, so a formally empty shell has one too.", "Energies are from the Fermi level, and states are counted down to −12 eV, or −17 for La 5d and Al 3p. A shell may have gaps between its marks, so its centre is a mean and needn't be a level. Weight in a distant band can pull a mark far out, and the centre too.", "Densities of states are of both spins, and are converged to about 5%, except beside narrow peaks and in dips. Those at the Fermi level are averaged over about 0.1 eV, so beside a steep edge they take in its tail.", "The rest of the states lies in shells that aren't named, such as most elements' outer s, or in no orbital, as between the atoms. Most metals' empty p shells aren't projected on, so their neighbours' counts and shares take in part of that weight.", "The d shell of La is wide enough to take in part of the neighbours' states, so its weight in the filled states and at the Fermi level can be too high.", "The f shell of La is empty in the free atom, so its count is mixed in from other states, and its weight in the filled states and at the Fermi level depends much on the projection.", "These states are calculated without spin–orbit coupling, which would split Au 5d."], "values": {"filled_shells": {"La 5d": {"electrons_per_atom": 2.3, "centre_eV": -1.38, "lower_mark_eV": -4.6, "upper_mark_eV": -0.2}, "La 4f": {"electrons_per_atom": 0.1, "centre_eV": -1.13, "lower_mark_eV": -4.6, "upper_mark_eV": -0.1}, "Au 5d": {"electrons_per_atom": 9.5, "centre_eV": -4.86, "lower_mark_eV": -5.2, "upper_mark_eV": -4.5}, "Al 3p": {"electrons_per_atom": 2.0, "centre_eV": -1.32, "lower_mark_eV": -1.9, "upper_mark_eV": -0.4}}, "states_at_the_fermi_level_per_eV_per_atom": 1.02, "mean_states_per_eV_per_atom_in_ranges_from_the_fermi_level": {"−1.5 to 0 eV": 0.98, "−0.3 to 0 eV": 1.06, "0 to 0.3 eV": 0.94, "0 to 1.5 eV": 1.33}, "shares_at_the_fermi_level_percent": {"La 5d": 69, "Al 3p": 8, "La 4f": 8, "Au 5d": 1, "the rest": 14}, "states_at_the_fermi_level_per_eV_per_atom_of_its_element": {"La 5d": 1.05, "La 4f": 0.12, "Au 5d": 0.086, "Al 3p": 0.48}}, "structure": {"cell": {"a": 5.522, "b": 7.277, "c": 9.155, "beta": 97.58}, "sites": [["La", "2e", 0.1875, 0.25, 0.0589], ["La", "2e", 0.7852, 0.25, 0.6162], ["La", "4f", 0.3134, 0.5202, 0.7176], ["Au", "2e", 0.6698, 0.25, 0.9413], ["Al", "2e", 0.2331, 0.25, 0.4156]], "relaxed_in": "r²SCAN", "starting_structure": "a calculated one from the Alexandria database"}, "ground_state": {"method": "r²SCAN", "program": "our DFT code", "energy_above_hull_meV_per_atom": 42, "magnetic_order": "none"}, "notes_on_the_results": {"notes": ["Within 1.5 eV of the Fermi level the density of states, per eV and atom and averaged over about 0.1 eV, is highest (2.00) at +1.30 eV. Within 1.5 eV of the Fermi level it is lowest (0.79) at −1.05 eV."]}, "run_times": {"this_property": ["Our DFT code, r²SCAN single point with density of states (12 atoms, 140 k-points, 864-point k-mesh for the density of states): 72 s on 16 vCPUs (AMD EPYC)."]}}